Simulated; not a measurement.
{"material": "amorphous Y₀.₉Si₀.₁O₁.₅₅ on monolayer MoS₂", "family": "amorphous insulators on monolayer channels", "design": {"channel": "MoS2", "host": "Y", "guest": "Si", "share": 0.1, "nitrogen": 0}, "what": "one periodic stack of amorphous Y₀.₉Si₀.₁O₁.₅₅ and monolayer MoS₂, with two interfaces", "formula": "Mo12Y38H8O69S24Si4", "method": "A stack is periodic, with one perfect trigonal prismatic sheet of 12 formula units between the two faces of a film of the insulator. The film was melted and quenched alone by the learned potential PET-MAD, with every mass set to 25 u, and four hydrogens on each face, which extra anions balance (two H₂O in an oxide). Restraints kept it within 21 Å, the anions apart, and each hydrogen on an anion near its face. That potential, with D3's dispersion, laid the sheet on the film and set the stack's height. Then r²SCAN+rVV10 relaxed its atoms for up to about eight steps at Γ, and r²SCAN at one other k-point lined up the sheet and the film's middle by the potentials at their atoms. The insulator's edges are medians over 6 cells of the glass alone, which PET-MAD quenched and r²SCAN relaxed. They are from PBE0 with 1/ε∞ of exact exchange, in one snapshot of PET-MAD's zero-point and 300 K vibrations. The sheet is cut from the 2H crystal, as r²SCAN+rVV10 relaxes that. Its edges are the free sheet's in HSE06, each moved as spin–orbit coupling moves r²SCAN's. The code is our DFT code, but for the crystal, the spin–orbit shifts and the glass's ε∞, which are VASP's.", "check_against_measurements": {"summary": "This method failed its check, against 20 barriers for holes by photoemission on MoS₂ and WS₂ of one or more layers. A change of insulator was 1.31 eV off (root mean square), where 0.5 was allowed and predicting no change gives 1.28. The values were 1.0 eV off, and the worst, one each of TiO₂ and ZnO, 2.5 eV. Three changes of channel on silica were 0.95 eV off, against 0.57. Six conduction edges by internal photoemission were from 0.4 eV too low to 1.4 eV too high. These figures are from before hydrogen was tethered to the anions in the melt. The channel's gap, which the barrier for electrons subtracts, is unchecked, as are the density, the permittivity and the bonds.", "properties": {}}, "caveats": ["The barriers rest on the dipoles of the film's faces, which the potential and the assumed amount of hydrogen set, and the standard errors leave that out. The potential feels no long-range field, and nothing keeps a film unpolarised. So a stack's barriers are for the film's middle, between faces whose own can differ by 2 eV. An insulator that is grown on a sheet may meet it quite differently, and its screening of the sheet's gap isn't included.", "A stack has a gap if r²SCAN gives it over 0.3 eV at its one k-point. The others are averaged in, and the mean is unsound if they are the majority.", "By our own rule, a cell is partly crystallised if its cations' strongest Bragg peak is over half a perfect crystal's. Glassy ones have 0.15 to 0.4 of it, and some lie between.", "The hybrid's gaps of these glasses can miss those of real films by about 2 eV either way. Silica's is 9.9 eV against a measured 8.9 (Afanas'ev and Stesmans, 2000).", "The quick quench leaves defects in some films, such as molecules of water, or silicon with under four anions."], "this_stack": {"electron_barrier_ev": 3.854, "hole_barrier_ev": 0.083, "r2scan_gap_at_one_k_point_ev": 0.882}, "mean_of_all_stacks": {"electron_barrier_ev": 3.695, "hole_barrier_ev": 0.24, "percent_with_a_gap": 100.0}, "partly_crystallised": false, "strongest_bragg_peak_of_the_cations": 0.34, "closest_pair_across_without_hydrogen": {"atoms": "S–O", "angstrom": 2.85}, "hydrogens_on_no_anion": 0, "oxygens_with_two_or_more_hydrogens": 0, "silicons_with_under_four_anions": 0, "quench_ps": 15.3, "structure_from_learned_potential": {"lattice_angstrom": [[11.0, 0.0, 0.0], [-5.5, 9.526, 0.0], [0.0, 0.0, 24.065]], "sites_fractional": [["Mo", 0.1869, 0.6598, 0.0531], ["S", 0.8549, 0.3291, 0.9875], ["S", 0.8553, 0.3261, 0.1163], ["Mo", 0.3539, 0.9952, 0.0529], ["S", 0.0212, 0.6601, 0.9888], ["S", 0.0219, 0.663, 0.1178], ["Mo", 0.188, 0.1612, 0.0523], ["S", 0.8561, 0.8272, 0.9868], ["S", 0.8561, 0.8301, 0.1164], ["Mo", 0.3532, 0.493, 0.0527], ["S", 0.0227, 0.1619, 0.9867], ["S", 0.0204, 0.1605, 0.1163], ["Mo", 0.5233, 0.8303, 0.0515], ["S", 0.1882, 0.4947, 0.9877], ["S", 0.1856, 0.4918, 0.117], ["Mo", 0.523, 0.3292, 0.0536], ["S", 0.1888, 0.9952, 0.9874], ["S", 0.1873, 0.9951, 0.1171], ["Mo", 0.6917, 0.6609, 0.0518], ["S", 0.3575, 0.329, 0.9889], ["S", 0.3541, 0.3277, 0.1176], ["Mo", 0.8556, 0.994, 0.0508], ["S", 0.5221, 0.6609, 0.9881], ["S", 0.5237, 0.6631, 0.1144], ["Mo", 0.6889, 0.1607, 0.0516], ["S", 0.3537, 0.8277, 0.9881], ["S", 0.3558, 0.8286, 0.1167], ["Mo", 0.8549, 0.4944, 0.0533], ["S", 0.5208, 0.1625, 0.9884], ["S", 0.522, 0.1618, 0.1168], ["Mo", 0.0216, 0.8282, 0.0522], ["S", 0.6887, 0.4916, 0.9888], ["S", 0.6889, 0.4954, 0.1181], ["Mo", 0.021, 0.327, 0.0516], ["S", 0.6885, 0.9945, 0.9864], ["S", 0.6911, 0.9945, 0.1154], ["O", 0.501, 0.6989, 0.724], ["O", 0.9739, 0.8443, 0.5775], ["O", 0.9689, 0.9338, 0.7483], ["Y", 0.7723, 0.7172, 0.7141], ["O", 0.2573, 0.4213, 0.3407], ["O", 0.9185, 0.0269, 0.2553], ["Si", 0.8767, 0.8511, 0.4357], ["Y", 0.5542, 0.8193, 0.3657], ["O", 0.2643, 0.7424, 0.7548], ["O", 0.1481, 0.4202, 0.5618], ["Y", 0.4899, 0.8347, 0.7932], ["O", 0.0457, 0.1277, 0.602], ["O", 0.9173, 0.9729, 0.4824], ["O", 0.8756, 0.1721, 0.5313], ["O", 0.5869, 0.1472, 0.4892], ["Y", 0.5357, 0.7628, 0.6339], ["Y", 0.6329, 0.171, 0.7785], ["O", 0.422, 0.6459, 0.8486], ["O", 0.0122, 0.8346, 0.4208], ["O", 0.2249, 0.0322, 0.8105], ["Y", 0.4799, 0.4777, 0.8268], ["O", 0.37, 0.4987, 0.6315], ["O", 0.9108, 0.6399, 0.7429], ["O", 0.7721, 0.6972, 0.4618], ["O", 0.8171, 0.8929, 0.3811], ["O", 0.719, 0.5534, 0.6503], ["O", 0.0329, 0.2333, 0.4301], ["O", 0.0774, 0.5952, 0.4024], ["Y", 0.1264, 0.8803, 0.5037], ["O", 0.8286, 0.3659, 0.7824], ["O", 0.5137, 0.4506, 0.2663], ["O", 0.3203, 0.9884, 0.2364], ["Y", 0.2588, 0.5276, 0.7131], ["Y", 0.7827, 0.122, 0.2778], ["Y", 0.8622, 0.5585, 0.4167], ["Y", 0.5519, 0.6482, 0.4827], ["Y", 0.1854, 0.8096, 0.3718], ["Y", 0.106, 0.2135, 0.511], ["O", 0.5936, 0.041, 0.2231], ["O", 0.9965, 0.3135, 0.2909], ["O", 0.4692, 0.0049, 0.8355], ["O", 0.4458, 0.1976, 0.6045], ["Y", 0.0618, 0.3999, 0.3759], ["O", 0.5578, 0.3063, 0.8353], ["O", 0.7881, 0.178, 0.6841], ["O", 0.4275, 0.2649, 0.4288], ["O", 0.222, 0.1013, 0.5253], ["Y", 0.4011, 0.8418, 0.2463], ["Si", 0.3192, 0.4956, 0.5674], ["Y", 0.4366, 0.3959, 0.3624], ["O", 0.5919, 0.9562, 0.5872], ["O", 0.2825, 0.2797, 0.8579], ["O", 0.4232, 0.1683, 0.3226], ["O", 0.1983, 0.8784, 0.6829], ["Y", 0.7969, 0.623, 0.5655], ["Y", 0.8374, 0.9501, 0.5748], ["O", 0.7753, 0.6921, 0.2475], ["O", 0.0006, 0.7031, 0.8508], ["O", 0.3709, 0.4203, 0.5228], ["Y", 0.3838, 0.1224, 0.8695], ["Y", 0.1512, 0.6374, 0.5838], ["O", 0.6763, 0.4409, 0.5095], ["Y", 0.458, 0.2617, 0.5163], ["O", 0.3179, 0.7259, 0.6519], ["O", 0.8002, 0.3418, 0.6056], ["Y", 0.751, 0.4981, 0.2815], ["Y", 0.2032, 0.0433, 0.6207], ["Y", 0.206, 0.3813, 0.2573], ["O", 0.2557, 0.2042, 0.2546], ["Y", 0.92, 0.8522, 0.3054], ["Si", 0.2895, 0.083, 0.2801], ["O", 0.3755, 0.658, 0.5461], ["O", 0.0619, 0.4993, 0.6612], ["O", 0.607, 0.2771, 0.7051], ["O", 0.6822, 0.0707, 0.3619], ["Y", 0.8069, 0.0939, 0.441], ["Y", 0.839, 0.4402, 0.6944], ["O", 0.6097, 0.8409, 0.2769], ["O", 0.1491, 0.9634, 0.3146], ["O", 0.2849, 0.1775, 0.6913], ["O", 0.6767, 0.5965, 0.8782], ["Y", 0.5712, 0.6632, 0.23], ["Y", 0.8068, 0.3387, 0.5173], ["Y", 0.0982, 0.8313, 0.7727], ["O", 0.9758, 0.597, 0.5258], ["O", 0.6373, 0.5339, 0.7633], ["Y", 0.8548, 0.0514, 0.7288], ["O", 0.9211, 0.6576, 0.3321], ["Y", 0.1833, 0.1819, 0.7634], ["O", 0.7021, 0.0073, 0.7893], ["Y", 0.7927, 0.5186, 0.8216], ["O", 0.2624, 0.8612, 0.5633], ["O", 0.7576, 0.3173, 0.246], ["O", 0.0608, 0.2627, 0.7181], ["O", 0.8295, 0.3282, 0.4237], ["O", 0.476, 0.9645, 0.7064], ["O", 0.3015, 0.9034, 0.4473], ["Y", 0.4846, 0.3738, 0.684], ["Y", 0.4575, 0.9179, 0.5114], ["Si", 0.3157, 0.8363, 0.6966], ["O", 0.3486, 0.6076, 0.2301], ["O", 0.5945, 0.8653, 0.4592], ["O", 0.6615, 0.7224, 0.5644], ["Y", 0.5992, 0.1353, 0.6359], ["O", 0.3644, 0.8112, 0.3329], ["Y", 0.5732, 0.2009, 0.3934], ["O", 0.6681, 0.4232, 0.3634], ["O", 0.3478, 0.4069, 0.7517], ["O", 0.7607, 0.8859, 0.6627], ["Y", 0.9778, 0.2811, 0.6308], ["O", 0.517, 0.6118, 0.3943], ["H", 0.0168, 0.0882, 0.2468], ["H", 0.56, 0.1061, 0.2189], ["H", 0.4441, 0.3564, 0.2529], ["H", 0.7685, 0.3131, 0.2065], ["H", 0.0251, 0.7364, 0.8882], ["H", 0.386, 0.6453, 0.885], ["H", 0.7188, 0.6864, 0.8965], ["H", 0.2195, 0.2803, 0.8867]]}, "structure_after_r2scan": {"lattice_angstrom": [[11.0, 0.0, 0.0], [-5.5, 9.526, 0.0], [0.0, 0.0, 24.065]], "sites_fractional": [["Mo", 0.2351, 0.6773, 0.0512], ["S", 0.9006, 0.345, 0.9858], ["S", 0.9025, 0.343, 0.1161], ["Mo", 0.4012, 0.0117, 0.0514], ["S", 0.0682, 0.6766, 0.9867], ["S", 0.0694, 0.679, 0.1167], ["Mo", 0.2357, 0.1789, 0.0506], ["S", 0.9016, 0.8432, 0.9854], ["S", 0.9028, 0.8455, 0.1159], ["Mo", 0.4007, 0.5107, 0.0505], ["S", 0.0685, 0.1775, 0.9854], ["S", 0.0682, 0.1779, 0.1154], ["Mo", 0.5692, 0.847, 0.0515], ["S", 0.2351, 0.5119, 0.9853], ["S", 0.2329, 0.5083, 0.1151], ["Mo", 0.5693, 0.346, 0.0511], ["S", 0.2355, 0.0117, 0.9859], ["S", 0.2344, 0.0126, 0.1159], ["Mo", 0.7371, 0.6778, 0.0509], ["S", 0.404, 0.346, 0.9857], ["S", 0.4014, 0.3451, 0.116], ["Mo", 0.9014, 0.0105, 0.0502], ["S", 0.5695, 0.6799, 0.9868], ["S", 0.5691, 0.6781, 0.1146], ["Mo", 0.7352, 0.1776, 0.0508], ["S", 0.4019, 0.845, 0.9864], ["S", 0.4008, 0.8447, 0.1161], ["Mo", 0.9021, 0.5106, 0.0521], ["S", 0.5678, 0.1782, 0.986], ["S", 0.5688, 0.1793, 0.1155], ["Mo", 0.0686, 0.8447, 0.0509], ["S", 0.7374, 0.511, 0.9866], ["S", 0.7355, 0.5112, 0.1168], ["Mo", 0.0678, 0.3441, 0.0498], ["S", 0.7345, 0.0111, 0.9855], ["S", 0.7375, 0.0127, 0.1159], ["O", 0.4824, 0.6944, 0.7246], ["O", 0.9602, 0.8392, 0.5779], ["O", 0.9546, 0.9279, 0.748], ["Y", 0.7597, 0.7126, 0.7137], ["O", 0.245, 0.4119, 0.3406], ["O", 0.904, 0.0194, 0.2531], ["Si", 0.864, 0.8482, 0.4356], ["Y", 0.5434, 0.8166, 0.3677], ["O", 0.2486, 0.7374, 0.7556], ["O", 0.1334, 0.4162, 0.5629], ["Y", 0.4742, 0.8295, 0.794], ["O", 0.0294, 0.1221, 0.6024], ["O", 0.9035, 0.9685, 0.4826], ["O", 0.8606, 0.1664, 0.5315], ["O", 0.5733, 0.1424, 0.4891], ["Y", 0.5211, 0.7583, 0.6341], ["Y", 0.6196, 0.1658, 0.7791], ["O", 0.4105, 0.6424, 0.8509], ["O", 0.0012, 0.8349, 0.4194], ["O", 0.2093, 0.0278, 0.8111], ["Y", 0.4618, 0.4713, 0.8266], ["O", 0.3564, 0.4955, 0.6313], ["O", 0.8968, 0.6342, 0.7439], ["O", 0.7608, 0.6937, 0.4615], ["O", 0.8039, 0.8889, 0.3807], ["O", 0.7054, 0.5469, 0.6513], ["O", 0.0201, 0.2288, 0.4312], ["O", 0.0668, 0.5902, 0.4029], ["Y", 0.1123, 0.877, 0.5037], ["O", 0.8117, 0.3618, 0.7846], ["O", 0.5087, 0.4461, 0.2668], ["O", 0.3248, 0.9926, 0.2338], ["Y", 0.2467, 0.5248, 0.7129], ["Y", 0.7699, 0.1162, 0.2776], ["Y", 0.8522, 0.5545, 0.4196], ["Y", 0.5396, 0.6434, 0.4836], ["Y", 0.1736, 0.8041, 0.3724], ["Y", 0.091, 0.209, 0.5127], ["O", 0.584, 0.0314, 0.2174], ["O", 0.9833, 0.3053, 0.292], ["O", 0.4556, 0.0011, 0.8375], ["O", 0.4349, 0.1993, 0.6055], ["Y", 0.0494, 0.394, 0.3773], ["O", 0.5412, 0.304, 0.836], ["O", 0.7714, 0.1746, 0.6869], ["O", 0.4191, 0.2624, 0.4286], ["O", 0.2088, 0.0976, 0.5257], ["Y", 0.3927, 0.8323, 0.2475], ["Si", 0.3048, 0.4925, 0.5673], ["Y", 0.4303, 0.3935, 0.3631], ["O", 0.5785, 0.9531, 0.5882], ["O", 0.2667, 0.2751, 0.8613], ["O", 0.4153, 0.1671, 0.3218], ["O", 0.1832, 0.8735, 0.6834], ["Y", 0.7829, 0.6175, 0.5665], ["Y", 0.8221, 0.945, 0.5751], ["O", 0.7688, 0.6891, 0.2478], ["O", 0.9777, 0.7037, 0.8527], ["O", 0.3571, 0.4174, 0.5227], ["Y", 0.3687, 0.1186, 0.8689], ["Y", 0.1349, 0.6335, 0.5849], ["O", 0.6632, 0.4373, 0.5093], ["Y", 0.444, 0.2573, 0.5166], ["O", 0.3037, 0.7229, 0.6521], ["O", 0.7859, 0.336, 0.6069], ["Y", 0.7482, 0.4966, 0.2834], ["Y", 0.1849, 0.0353, 0.6205], ["Y", 0.1922, 0.3714, 0.2588], ["O", 0.2495, 0.2004, 0.2515], ["Y", 0.9138, 0.8506, 0.3066], ["Si", 0.2853, 0.0812, 0.2782], ["O", 0.3617, 0.6551, 0.5462], ["O", 0.048, 0.4953, 0.6623], ["O", 0.5916, 0.2736, 0.7067], ["O", 0.6702, 0.0666, 0.3613], ["Y", 0.7938, 0.0903, 0.4422], ["Y", 0.8243, 0.4352, 0.6956], ["O", 0.5955, 0.8349, 0.2777], ["O", 0.1435, 0.9575, 0.3104], ["O", 0.2671, 0.1696, 0.6906], ["O", 0.6537, 0.5805, 0.885], ["Y", 0.5632, 0.657, 0.233], ["Y", 0.791, 0.3317, 0.5189], ["Y", 0.0821, 0.826, 0.7726], ["O", 0.9608, 0.5916, 0.525], ["O", 0.6271, 0.5404, 0.7668], ["Y", 0.8384, 0.0445, 0.729], ["O", 0.9158, 0.6565, 0.3326], ["Y", 0.1685, 0.177, 0.7627], ["O", 0.6863, 0.0004, 0.7904], ["Y", 0.7749, 0.5149, 0.8221], ["O", 0.2474, 0.8582, 0.5639], ["O", 0.7494, 0.3098, 0.2472], ["O", 0.0438, 0.2531, 0.7174], ["O", 0.8171, 0.3237, 0.4246], ["O", 0.4601, 0.9608, 0.708], ["O", 0.2869, 0.8965, 0.4481], ["Y", 0.467, 0.364, 0.6815], ["Y", 0.4432, 0.9129, 0.5124], ["Si", 0.3007, 0.8316, 0.6975], ["O", 0.3395, 0.6013, 0.228], ["O", 0.5829, 0.8613, 0.4601], ["O", 0.6472, 0.7166, 0.5648], ["Y", 0.5834, 0.1304, 0.6374], ["O", 0.3524, 0.8055, 0.3329], ["Y", 0.5668, 0.2002, 0.3941], ["O", 0.6606, 0.4235, 0.3645], ["O", 0.3335, 0.4005, 0.7512], ["O", 0.7457, 0.8804, 0.6631], ["Y", 0.9623, 0.2763, 0.6323], ["O", 0.5047, 0.6086, 0.3944], ["H", 0.001, 0.0783, 0.2422], ["H", 0.5253, 0.0742, 0.2141], ["H", 0.436, 0.3524, 0.2541], ["H", 0.6817, 0.2679, 0.2176], ["H", 0.997, 0.7476, 0.8885], ["H", 0.3643, 0.6372, 0.8855], ["H", 0.6958, 0.6804, 0.89], ["H", 0.1965, 0.2729, 0.8856]]}, "definitions": "The barrier for holes is the channel's valence edge less the insulator's, and that for electrons is the insulator's conduction edge less the channel's. By our own rule, the glass's valence edge passes over one filled level for every 20 anions, which in oxides usually puts it 0.2 to 0.7 eV under the highest, and with nitrogen can put it further. Its conduction edge passes over up to as many empty levels that are spread over fewer than ten atoms.", "run_times": ["r²SCAN and HSE06 on the channel in our DFT code, 2 runs (3 to 12 atoms): 8 to 30 s each on 16 vCPUs (AMD EPYC, Intel Xeon).", "melt, quench and vibrations of the glass with PET-MAD, 6 runs (102 atoms): 940 to 2,115 s each on 4 vCPUs (AMD EPYC, Intel Xeon).", "r²SCAN relaxation of the glass in our DFT code, 6 runs (102 atoms): 167 to 469 s each on 16 vCPUs (AMD EPYC, Intel Xeon).", "levels of the glass in our DFT code, once with HSE06 and twice with dielectric-dependent PBE0, 6 runs (102 atoms): 212 to 444 s each on 16 vCPUs (AMD EPYC, Intel Xeon).", "melt and quench of the film with PET-MAD, 16 runs (119 atoms): 603 to 2,166 s each on 4 vCPUs (AMD EPYC, Intel Xeon).", "relaxation of the sheet on the film with PET-MAD and D3, 16 runs (155 atoms): 311 to 675 s each on 4 vCPUs (AMD EPYC).", "r²SCAN+rVV10 relaxation of the stack in our DFT code, 16 runs (155 atoms): 56 to 250 s each on 16 vCPUs (AMD EPYC, Intel Xeon)."]}